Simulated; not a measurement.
{"formula": "C9H13N5O5", "space_group": "P2_1", "property": "spin–orbit splittings at the band edges", "method": {"name": "r²SCAN with spin–orbit coupling", "program": "dft", "known_error": "In our tests on 11 semiconductors with no atom heavier than tellurium, r²SCAN's split-off energies were typically 5% under the measured ones (in Carrier and Wei, arXiv:cond-mat/0403409), while its gaps are usually too narrow, and its spin splittings have had only one test against measurement (Sakano et al., arXiv:1205.3005)."}, "notes": ["The bands, and so the gap, were made self-consistent with spin–orbit coupling, with no atom moved.", "Coordinates of k are in the reciprocal axes of the conventional cell.", "The remaining notes are on the crystal's structure and ground state.", "The gap in r²SCAN+rVV10 is typically 20 to 30% too narrow, by our tests."], "structure": {"cell": {"a": 8.368, "b": 6.449, "c": 11.079, "beta": 112.1}, "sites": [["C", "2a", 0.0948, 0.0103, 0.344], ["C", "2a", 0.1055, 0.5, 0.5416], ["C", "2a", 0.1848, 0.0819, 0.8792], ["C", "2a", 0.2082, 0.6047, 0.7677], ["C", "2a", 0.2322, 0.9583, 0.0039], ["C", "2a", 0.278, 0.5553, 0.5466], ["C", "2a", 0.2912, 0.7357, 0.9891], ["C", "2a", 0.3186, 0.6138, 0.1126], ["C", "2a", 0.4029, 0.6315, 0.6687], ["H", "2a", 0.0157, 0.4332, 0.0235], ["H", "2a", 0.0544, 0.5926, 0.8746], ["H", "2a", 0.1061, 0.8896, 0.2788], ["H", "2a", 0.0709, 0.0189, 0.8016], ["H", "2a", 0.1303, 0.1609, 0.3167], ["H", "2a", 0.1783, 0.9739, 0.4435], ["H", "2a", 0.1578, 0.2406, 0.8989], ["H", "2a", 0.2902, 0.0827, 0.8436], ["H", "2a", 0.3406, 0.0303, 0.0814], ["H", "2a", 0.3615, 0.2634, 0.2426], ["H", "2a", 0.4151, 0.7468, 0.9779], ["H", "2a", 0.4204, 0.1819, 0.407], ["H", "2a", 0.4335, 0.6386, 0.305], ["O", "2a", -0.0122, 0.4396, 0.4445], ["O", "2a", 0.0944, 0.9505, 0.0498], ["O", "2a", 0.2386, 0.4541, 0.1145], ["O", "2a", 0.4339, 0.6978, 0.2142], ["O", "2a", 0.4435, 0.6059, 0.4311], ["N", "2a", 0.081, 0.5251, 0.6595], ["N", "2a", 0.1719, 0.6331, 0.8744], ["N", "2a", 0.2959, 0.5491, 0.4329], ["N", "2a", 0.3646, 0.6539, 0.7742], ["N", "2a", 0.441, 0.1844, 0.3226]], "relaxed_in": "r²SCAN+rVV10", "starting_structure": "a measured one from the Crystallography Open Database"}, "values": {"r²SCAN_gap_without_the_coupling_eV": 2.33, "r²SCAN_gap_with_the_coupling_eV": 2.33, "valence_top_at": "near k = (0.5, 0.08, −0.5)", "conduction_bottom_at": "near k = (0.29, 0.04, −0.23)", "valence_spin_splitting_meV": 0, "valence_spin_splitting_coefficient_α_eV_Å": "under 0.05", "conduction_spin_splitting_meV": 0}, "ground_state": {"method": "r²SCAN+rVV10", "program": "dft", "energy_above_hull_meV_per_atom": 229, "magnetic_order": "none"}, "notes_on_the_results": {"notes": ["Without the coupling, neither edge is a threefold level that lies clear of the other bands, so no split-off energy is given.", "Spins at the valence edge: the band's two branches lie within 1 meV of each other. Near the zone-boundary point k = (0.5, 0, −0.5) they have no splitting that is linear in k, or one with a coefficient under 0.05 eV Å. The fit gives about 0.009, which is too small to be resolved here.", "Spins at the conduction edge: the band's two branches lie within 1 meV of each other. The edge lies 0.191 Å⁻¹ from the zone-boundary point k = (0.5, 0, −0.5), where time reversal makes them meet, and 2.0 meV lower than the band there. That is more than the splitting, so the edge has been moved by something else, and no linear coefficient describes it."]}, "run_times": {"this_property": ["r²SCAN single point, 2 runs (64 atoms): 6 s (18 k-points) and 28 s (72 k-points) on 16 vCPUs.", "r²SCAN single point with band energies, 2 runs (64 atoms, 18 k-points): 9 s (bands at 12 k-points) and 19 s (bands at 56 k-points) on 16 vCPUs (AMD EPYC).", "r²SCAN+SOC single point with band energies (64 atoms, 18 k-points, with a search for the band edges over many further k-points): 93 s on 16 vCPUs (AMD EPYC).", "Together these used 41 vCPU-minutes."]}}